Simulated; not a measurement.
{"formula": "Co3Ru", "space_group": "P-6m2", "property": "dilute substitutional solute", "of": {"solute": "Al"}, "method": {"name": "r²SCAN supercell, relaxed in a fixed cell and corrected for its strain", "program": "dft", "known_error": "In pure non-magnetic metals, plain r²SCAN missed 22 measured heats of solution by 0.13 eV on average and up to 0.5, 32 changes of volume by 0.6 Å³ and up to 3.8, with transition metals' the worst, and 18 bindings with a vacancy by 0.07 eV and up to 0.2, and all three heats at saturation were 0.3 to 0.7 eV too high; no compound was checked; no magnet was checked in this functional."}, "notes": ["Those differ slightly, which adds to the error of any difference between the runs, and can by itself fail a check.", "One atom of Al took the place of one of Ru or Co in an antiferromagnetic supercell of 104 atoms that repeats every 9.3 Å, and the atoms were relaxed in the fixed cell. Each of three unlike sites was calculated.", "No site between the atoms was calculated. Each relaxation kept its starting symmetry, so a lower form with less would have been missed. Zero-point motion and the entropy of vibrations are left out.", "An element's sites are numbered in the order in which the structure lists them.", "The remaining notes are on the crystal's structure and ground state.", "r²SCAN puts the magnetic metals Cr, Fe and Co too low in energy beside many of their compounds, so one that has been made can seem unstable, most of all where that element is among its competing phases.", "r²SCAN can give a metal moments that are too large, or that the real one lacks, and can choose the wrong order."], "caution": "The crystal's structure or ground state is in some doubt; see the notes after the results.", "structure": {"cell": {"a": 2.574, "c": 8.062}, "sites": [["Co", "1a", 0, 0, 0], ["Co", "2h", "1/3", "2/3", 0.2428], ["Ru", "1b", 0, 0, 0.5]], "relaxed_in": "r²SCAN", "starting_structure": "an ordered model of a disordered alloy, made by putting other elements into a structure from the Materials Project or the Crystallography Open Database and relaxing it with the learned potential PET-OMat"}, "values": {"replaces": "Ru", "heat_of_solution_from_its_element_eV": -1.3, "chemical_potential_of_the_replaced_atom_for_that_heat_from_its_element_eV": 0.0, "heat_of_solution_at_saturation_eV": 0.12, "change_of_volume_Å3_per_solute_atom": -0.3}, "ground_state": {"method": "r²SCAN", "program": "dft", "energy_above_hull_meV_per_atom": 150, "magnetic_order": "antiferromagnetic"}, "notes_on_the_results": {"notes": ["Its heat of solution on Ru is −1.30 eV, counted from fcc Al (space group Fm-3m), so dissolving it gives off heat. That is for the growth of the host that favours the solute most, with a chemical potential, counted from the element at 0 K, of 0.00 eV for Ru, in equilibrium with elemental Co. It would be −0.73 eV on Co2 and −0.71 eV on Co1, in the growth that favours each. At saturation the heat on Ru is 0.12 eV, with chemical potentials, counted from the elements at 0 K, of −1.42 eV for Al and 0.00 eV for Ru, in equilibrium with elemental Co and solid RuAl from the Materials Project. The higher that is, the less dissolves. The host lies 150 meV per atom above its competing phases, which set the chemical potentials. Its own atoms' are on average that much higher, and one element's may be several times that, which would shift the heats.", "Relaxing moves the nearest atoms: 6 Co by 0.03 Å outwards on average; 6 Ru by 0.01 Å inwards on average. By the cell's stress and the host's bulk modulus, each atom of Al would shrink the crystal by 0.3 Å³, or 2% of a mean atom's volume. The Al has next to no moment.", "The remaining notes are on the crystal's structure and ground state.", "Another structure of this formula, one built by analogy with a form of RuIr₃, in space group I4/mmm, lies 11 meV per atom below the crystal."]}, "run_times": {"this_property": ["Choice of a supercell: 2 s on 16 vCPUs (AMD EPYC).", "r²SCAN single point, 3 runs (8 atoms, 2,184 k-points, spin-polarised): 1.8 to 2.4 min each on 16 vCPUs (AMD EPYC), summing to 6.1 min.", "r²SCAN single point, 3 runs (104 atoms, 168 k-points, spin-polarised): 18 to 48 min each on 32 vCPUs, summing to 1.9 h.", "r²SCAN relaxation in a fixed cell, 5 runs (104 atoms, 18 k-points, spin-polarised): from 6.0 min (4 steps) to 8.9 min (5 steps) on 16 vCPUs (AMD EPYC), summing to 36 min.", "r²SCAN relaxation in a fixed cell (104 atoms, 18 k-points, spin-polarised, 5 steps): 2.4 h on 16 vCPUs (AMD EPYC).", "Together these used 111 vCPU-hours.", "Its runs, timed or not, include those on the perfect crystal, but not any shared ones behind its elements' energies and its competing phases."]}}